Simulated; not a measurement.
{"formula": "Ba3PbO", "space_group": "Pm-3m", "property": "surface energy and work function", "of": {"face": "(1 0 0)", "termination": "half a plane of Ba2O, with BaPb at 2.73 Å beneath it as cut"}, "method": {"name": "r²SCAN+rVV10 on a slab", "program": "dft", "known_error": "In our r²SCAN tests, work functions were 0.2 eV too low on average and up to 0.7 (37 faces of 16 crystals), and five elements' mean surface energies within 21% of measurement; compounds' are untested."}, "notes": ["The surface stress is rough: in our test on one face of a metal, it went from 0.8 to 1.9 N/m with the mesh and the thickness.", "The cut leaves half of one plane on each side, and a face that ends in a whole plane can have very different values.", "The cut breaks 13.5 Ba–Pb (3.86 Å) and 6.7 Ba–O (2.73 Å) bonds per nm², for the two new faces together.", "The slab is bare and stoichiometric. A learned potential (PET-OMat) chose its cut and starting positions, from which r²SCAN+rVV10 relaxed it. A reconstruction may have been missed, and no other thickness was tried.", "The values leave out spin–orbit coupling."], "caution": "Some of these results are doubtful; see the notes after them.", "structure": {"cell": {"a": 5.453}, "sites": [["Ba", "3c", 0, 0.5, 0.5], ["Pb", "1a", 0, 0, 0], ["O", "1b", 0.5, 0.5, 0.5]], "relaxed_in": "r²SCAN+rVV10", "starting_structure": "a measured one from the Crystallography Open Database", "slab": {"atoms": 30, "thickness_A": 16.4, "surface_cell": {"a": 5.45, "b": 10.91, "gamma": 90.0}}}, "values": {"surface_energy_J_per_m2": 0.7, "work_function_eV": 1.82, "tensile_surface_stress_averaged_over_directions_N_per_m": 0.7, "outer_atoms_move_out_from_slab_middle_A": {"Ba": -0.22, "O": -0.3}}, "ground_state": {"method": "r²SCAN+rVV10", "program": "dft", "energy_above_hull_meV_per_atom": 0, "magnetic_order": "none"}, "notes_on_the_results": {"notes": ["Those differ slightly, which adds to the error of any difference between the runs, and can by itself fail a check.", "Another cut of this face gives 0.75 J/m², as the mean of its two sides.", "The remaining notes are on the crystal's structure and ground state.", "The ground state's bands, in r²SCAN+rVV10, touch or overlap only slightly, and that functional can close a real gap."]}, "run_times": {"this_property": ["The learned potential PET-OMat, first guess at the structure, which DFT may not use (5 atoms): 8 s on 4 vCPUs (Intel Xeon).", "The learned potential PET-OMat, screening and relaxations of candidate slabs, 3 runs (at most 112 atoms): from 38 s (1 face) to 3.7 min (7 faces) on 16 vCPUs, summing to 5.1 min.", "r²SCAN+rVV10 relaxation in a fixed cell, 4 runs (cell with vacuum): from 12 s (15 atoms, 49 k-points, 4 steps) to 2.2 min (50 atoms, 15 k-points, 5 steps) on 16 vCPUs, summing to 4.9 min.", "r²SCAN+rVV10 relaxation in a fixed cell (20 atoms, 35 k-points, cell with vacuum, 5 steps): 64 s on 4 vCPUs (Intel Xeon 6975P-C).", "r²SCAN+rVV10 single point, 4 runs: from 15 s (5 atoms, 1,200 k-points) to 56 s (5 atoms, 1,344 k-points) on 4 vCPUs (Intel Xeon), summing to 2.6 min.", "r²SCAN+rVV10 single point, 5 runs: from 38 s (10 atoms, 600 k-points) to 1.9 min (50 atoms, 40 k-points, cell with vacuum) on 16 vCPUs (Intel Xeon), summing to 5.6 min.", "r²SCAN+rVV10 single point (30 atoms, 50 k-points, cell with vacuum): 4.0 min on 16 vCPUs (Intel Xeon).", "Together these used 5.5 vCPU-hours.", "These runs were for 5 cuts of its faces together."]}}